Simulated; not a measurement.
{"formula": "K3BeCl5", "space_group": "I4/mcm", "property": "Bader charges", "method": {"name": "r²SCAN+rVV10, with Bader's analysis of the density", "program": "our DFT code", "known_error": "In our tests on over 100 crystals, our DFT code's and VASP's mean charges of an element differed by 0.01 e in the median, and by about 0.3 e at most, in perchlorates, where our DFT code's match a calculation with all the electrons."}, "notes": ["A Bader charge is not an oxidation state: in a salt it's usually smaller, and in an alloy it also counts how the atoms share the space.", "Our own script averages the atoms' charges, and gives any maximum of the density on a bond between two like atoms of a non-metal or metalloid to those atoms.", "The remaining notes are on the crystal's structure and ground state.", "The gap of a halide in r²SCAN+rVV10 is typically 25 to 35% too narrow, by our tests."], "structure": {"cell": {"a": 8.349, "c": 12.99}, "sites": [["K", "4a", 0, 0, 0.25], ["K", "8h", 0.1644, 0.6644, 0], ["Be", "4b", 0, 0.5, 0.25], ["Cl", "4c", 0, 0, 0], ["Cl", "16l", 0.1376, 0.6376, 0.3429]], "relaxed_in": "r²SCAN+rVV10", "starting_structure": "a calculated one from the Alexandria database"}, "values": {"mean_charges_e": {"K": 0.86, "Be": 1.72, "Cl": -0.86}, "mean_basin_volumes_Å3": {"K": 20.6, "Be": 1.8, "Cl": 32.6}}, "ground_state": {"method": "r²SCAN+rVV10", "program": "our DFT code", "energy_above_hull_meV_per_atom": 0, "magnetic_order": "none"}, "run_times": {"this_property": ["Our DFT code, r²SCAN+rVV10 single point with Bader charges (18 atoms, 5×5×5 k-mesh): 18 s on 16 vCPUs (Intel Xeon)."]}}